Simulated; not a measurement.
{"formula": "CsCrO3(OH)", "space_group": "P2_1/c", "property": "band gap", "method": {"name": "HSE06, without phonons or spin–orbit coupling, but for the values that name the coupling", "program": "dft", "known_error": "We have no test on chromates, and in our tests on 35 oxides of other early transition metals with wide gaps, HSE06 lay 1.0 eV above the measured edge of absorption on average."}, "notes": ["The chromate ion also absorbs light below this gap, by an excitation within the ion, so the gap is no edge of absorption.", "Coordinates of k are in the reciprocal axes of the conventional cell."], "values": {"band_gap_eV": 4.38, "gap_type": "indirect", "valence_top_at": "zone-boundary point k = (0.5, 0.5, 0)", "conduction_bottom_at": "Γ", "least_direct_gap_eV": 4.42, "least_direct_gap_at": "Γ", "band_gap_with_spin_orbit_eV": 4.38}, "structure": {"cell": {"a": 7.811, "b": 8.449, "c": 7.838, "beta": 110.7}, "sites": [["Cs", "4e", 0.2112, 0.1364, 0.2061], ["Cr", "4e", 0.2671, 0.631, 0.2454], ["O", "4e", 0.1155, 0.7372, 0.6503], ["O", "4e", 0.1768, 0.0112, 0.8198], ["O", "4e", 0.3532, 0.5513, 0.0842], ["O", "4e", 0.4348, 0.7116, 0.41], ["H", "4e", 0.3838, 0.6372, 1.012]], "relaxed_in": "r²SCAN", "starting_structure": "a calculated one from the Open Quantum Materials Database"}, "ground_state": {"method": "r²SCAN", "program": "dft", "energy_above_hull_meV_per_atom": 22, "band_gap_eV": 3.15, "magnetic_order": "none"}, "notes_on_the_results": {"notes": ["Spin–orbit coupling doesn't change the gap in r²SCAN on this structure, and so is taken not to change HSE06's."]}, "run_times": {"this_property": ["HSE06 single point with band energies (28 atoms, 20 k-points, bands at 7 k-points): 28 s on 16 vCPUs (AMD EPYC).", "r²SCAN+SOC single point with band energies (28 atoms, 3×3×3 k-mesh, with a search for the band edges over many further k-points): 71 s on 16 vCPUs (Intel Xeon).", "Together these used 26 vCPU-minutes.", "Of these, the runs added for a study of the band edges with spin–orbit coupling (methods run: r²SCAN+SOC) used 19 vCPU-minutes.", "A calculation may also rest on runs that weren't added for it."]}}